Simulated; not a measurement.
{"formula": "Sc3RhIn2", "space_group": "Cmmm", "property": "Bader charges", "method": {"name": "r²SCAN, with Bader's analysis of the density", "program": "our DFT code", "known_error": "In our tests on over 100 crystals, our DFT code's and VASP's mean charges of an element differed by 0.01 e in the median, and by about 0.3 e at most, in perchlorates, where our DFT code's match a calculation with all the electrons."}, "notes": ["Sites are numbered by element in the order of the structure's list, and are given only where an element's atoms differ by 0.05 e or more.", "A Bader charge is not an oxidation state: in a salt it's usually smaller, and in an alloy it also counts how the atoms share the space.", "Our own script averages the atoms' charges, and gives any maximum of the density on a bond between two like atoms of a non-metal or metalloid to those atoms.", "Electrons between the atoms, as in an electride, count as an atom's unless the density has a maximum there."], "values": {"mean_charges_e": {"Sc": 1.45, "Rh": -2.07, "In": -1.14}, "charges_of_unlike_sites_e": {"In1": -1.02, "In2": -1.21, "In3": -1.17}, "mean_basin_volumes_Å3": {"Sc": 12.1, "Rh": 28.4, "In": 29.0}}, "structure": {"cell": {"a": 4.814, "b": 14.63, "c": 6.972}, "sites": [["Sc", "4k", 0, 0, 0.2389], ["Sc", "8n", 0, 0.3246, 0.2183], ["Rh", "4i", 0, 0.1464, 0], ["In", "2b", 0.5, 0, 0], ["In", "2c", 0.5, 0, 0.5], ["In", "4j", 0, 0.1654, 0.5]], "relaxed_in": "r²SCAN", "starting_structure": "a calculated one from the Alexandria database"}, "ground_state": {"method": "r²SCAN", "program": "our DFT code", "energy_above_hull_meV_per_atom": 62, "magnetic_order": "none"}, "run_times": {"this_property": ["Our DFT code, r²SCAN single point with Bader charges (12 atoms, 360 k-points): 14 s on 16 vCPUs (AMD EPYC)."]}}